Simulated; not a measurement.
{"formula": "SrPt2ZnGa", "space_group": "I-4m2", "property": "relaxed structure and formation energy", "method": {"name": "r²SCAN", "program": "our DFT code", "known_error": "On alloys and other crystals with few anions or none in our tests, it missed measured formation enthalpies by 0.05 eV per atom and volumes by 1.5% on average. Its competing phases and elements may have used any of our builds. Put on one zero, their energies agreed within 0.13 meV per atom in nine of ten, but about one magnetic run in fifty ended in another state."}, "notes": ["A learned potential took the relaxation's first steps, and DFT finished it. No distortion of lower symmetry was looked for, except any that an order of spins or orbitals brings, so the crystal may be unstable against one.", "The values with spin–orbit coupling rest on a further run, with no atom moved. All the others leave it out. In our tests on six compounds, our DFT code and VASP differed by 0.01 eV per atom on average in the coupling's effect on the formation energy.", "The hull is built from a list of measured and predicted phases of these elements, in the same method. Most of those were relaxed by a learned potential and then loosely by DFT, which in a few left the potential's cell as it was.", "In our tests the cohesive energies of 22 transition metals missed by 0.4 eV per atom on average, and a compound carries its elements' errors in proportion.", "The states at the Fermi level are averaged over about 0.1 eV.", "The formation energy is relative to fcc Sr (ferromagnetic in r²SCAN, unlike the real metal; the moments lower that metal by about 8 meV per Sr atom), fcc Pt, hcp Zn and α-Ga.", "Our list of phases has no other structure of this formula, so none was compared."], "structure": {"cell": {"a": 4.259, "c": 10.969}, "sites": [["Sr", "2a", 0, 0, 0], ["Pt", "4e", 0, 0, 0.3773], ["Zn", "2c", 0, 0.5, 0.25], ["Ga", "2d", 0, 0.5, 0.75]], "relaxed_in": "r²SCAN", "before_relaxation": {"source": "a calculated one from the Alexandria database", "space_group": "I-4m2", "cell": {"a": 4.289, "c": 11.126}, "sites": [["Sr", "2a", 0, 0, 0], ["Pt", "4e", 0, 0, 0.3786], ["Zn", "2c", 0, 0.5, 0.25], ["Ga", "2d", 0, 0.5, 0.75]]}}, "values": {"formation_energy_eV_per_atom": -0.829, "energy_above_hull_meV_per_atom": 28, "cohesive_energy_eV_per_atom": 4.32, "band_gap_eV": 0.0, "states_at_fermi_level_per_eV_per_atom": 0.4, "unenhanced_sommerfeld_coefficient_mJ_per_K2_per_mol_of_atoms": 0.95, "density_g_per_cm3": 10.23, "volume_Å3_per_atom": 19.9, "magnetic_order": "none", "formation_energy_with_spin_orbit_eV_per_atom": -0.8, "band_gap_with_spin_orbit_eV": 0.0, "states_at_fermi_level_with_spin_orbit_per_eV_per_atom": 0.42, "dimensions_of_bonding": 3, "is_polar": false, "nearest_neighbours_Å": {"Pt–Ga": 2.55, "Pt–Zn": 2.55, "Sr–Pt": 3.3}, "neighbours": {"Sr": "8 Pt at 3.30 Å, 4 Zn at 3.47 Å and 4 Ga at 3.47 Å", "Pt": "2 Zn at 2.55 Å, 2 Ga at 2.55 Å, 1 Pt at 2.69 Å and 4 Sr at 3.30 Å", "Zn": "4 Pt at 2.55 Å, 4 Ga at 3.01 Å and 4 Sr at 3.47 Å [distorted cuboctahedron]", "Ga": "4 Pt at 2.55 Å, 4 Zn at 3.01 Å and 4 Sr at 3.47 Å [distorted cuboctahedron]"}, "lowest_mixture_of_other_formulas": [{"formula": "Sr2Pt4ZnGa3", "space_group": "P-4m2", "share_of_atoms": 0.667, "formation_energy_eV_per_atom": -0.904, "structure_is_from": "Alexandria"}, {"formula": "SrPt3Zn2", "space_group": "P6/mmm", "share_of_atoms": 0.133, "formation_energy_eV_per_atom": -0.828, "structure_is_from": "Alexandria"}, {"formula": "SrPt2Zn3", "space_group": "P6/mmm", "share_of_atoms": 0.133, "formation_energy_eV_per_atom": -0.689, "structure_is_by_analogy": true}, {"formula": "SrPtZn", "space_group": "P6_3/mmc", "share_of_atoms": 0.067, "formation_energy_eV_per_atom": -0.778, "structure_is_from": "Alexandria"}], "energy_above_that_mixture_meV_per_atom": 28}, "notes_on_the_results": {"notes": ["No lower state came from starting with parallel spins."]}, "run_times": {"relaxation_and_ground_state": ["The learned potential PET-MAD, first guess at the structure, which DFT may not use (5 atoms): 11 s on 4 vCPUs (AMD EPYC).", "Our DFT code, r²SCAN single point, 5 runs (5 atoms): from 8 s (400 k-points, light settings) to 14 s (864 k-points) on 4 vCPUs (AMD EPYC), summing to 55 s.", "Our DFT code, r²SCAN relaxation (5 atoms, 400 k-points, 5 steps): 16 s on 4 vCPUs (AMD EPYC).", "Our DFT code, r²SCAN single point with band energies (5 atoms, 512 k-points, bands at 187 k-points): 24 s on 4 vCPUs (AMD EPYC).", "Our DFT code, r²SCAN single point with density of states (5 atoms, 243 k-points, 1,944-point k-mesh for the density of states): 16 s on 4 vCPUs (AMD EPYC).", "Our DFT code, r²SCAN+SOC single point with density of states (5 atoms, 243 k-points, 1,944-point k-mesh for the density of states): 21 s on 16 vCPUs (AMD EPYC).", "Together these used 14 vCPU-minutes."]}}